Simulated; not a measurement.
{"formula": "Na2NbReO6", "space_group": "P2_1/c", "property": "electric field gradients and quadrupole couplings", "method": {"name": "r²SCAN", "program": "dft", "known_error": "In our tests on 74 crystals, none a known magnet or with a U, 83 quadrupole couplings lay typically 10% from the measured ones, but small ones can be far off, and in four salts with nearly degenerate d orbitals Fe's Mössbauer splittings were mostly 1.6 to 3 times too large."}, "notes": ["Spin–orbit coupling is left out, which can move the gradients at and beside Re. In our tests it moved some heavy elements' by next to nothing, and Bi's in Bi₂Se₃ by over half.", "The gradients are those of the magnetic state, whose order, uneven filling of the orbitals or slight distortion can give a site a gradient or an asymmetry that the structure's symmetry forbids.", "The remaining notes are on the crystal's structure and ground state.", "Without a U, r²SCAN can turn an insulating oxide or halide with moments into a metal.", "The magnetic orders were compared without spin–orbit coupling, which is strong on Re, and can change which is lowest.", "r²SCAN can give a metal moments that are too large, or that the real one lacks, and can choose the wrong order."], "caution": "Some of these results are doubtful; see the notes after them.", "structure": {"cell": {"a": 5.44, "b": 5.466, "c": 9.465, "beta": 125.08}, "sites": [["Na", "4e", 0.2507, 0.018, 0.7499], ["Nb", "2a", 0, 0, 0], ["Re", "2d", 0.5, 0, 0.5], ["O", "4e", 0.2057, 0.0079, 0.2538], ["O", "4e", 0.2428, 0.7114, 0.0242], ["O", "4e", 0.3135, 0.219, 0.0242]], "relaxed_in": "r²SCAN", "starting_structure": "a calculated one from the Open Quantum Materials Database"}, "values": {"sites": null}, "ground_state": {"method": "r²SCAN", "program": "dft", "energy_above_hull_meV_per_atom": 16, "magnetic_order": "antiferromagnetic"}, "notes_on_the_results": {"notes": ["The gradients are for atoms at rest. Vzz is the tensor's principal value of largest size, in 10²¹ V/m², and η its asymmetry. C_Q is the size of eQVzz/h, for ¹⁸⁷Re, which has spin 5/2 and Q = +1940 mb (Stone, IAEA, INDC(NDS)-0833, 2021). A site's number counts its element's sites in the structure's order. None is given as a value, since a gradient at Re didn't settle.", "The gradient at Re didn't settle, since its Vzz of about +1.07 changes by 0.31 on a coarser mesh of k-points.", "Vzz at other sites: Na +0.60, Nb −0.53, O1 +3.29, O2 +3.31, O3 +3.29.", "At another element's site that isn't called unsure, a coarser mesh of k-points may change the gradient by up to a quarter, or by 0.04 × 10²¹ V/m² where it is small."]}, "run_times": {"this_property": ["r²SCAN single point with electric field gradients, 2 runs (40 atoms, spin-polarised, 800 eV cutoff): 6.0 min (120 k-points) and 7.0 min (240 k-points) on 16 vCPUs (Intel Xeon)."]}}